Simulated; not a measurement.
{"formula": "CaNiGe", "space_group": "I4_1md", "property": "relaxed structure and formation energy", "method": {"name": "r²SCAN", "program": "dft", "known_error": "On alloys and other crystals with few anions or none in our tests, it missed measured formation enthalpies by 0.05 eV per atom and volumes by 1.5% on average. Its competing phases and elements may have used any of our builds. Put on one zero, their energies agreed within 0.13 meV per atom in nine of ten, but about one magnetic run in fifty ended in another state."}, "notes": ["A learned potential took the relaxation's first steps, and DFT finished it. No distortion of lower symmetry was looked for, except any that an order of spins or orbitals brings, so the crystal may be unstable against one.", "The hull is built from a list of measured and predicted phases of these elements, in the same method. Most of those were relaxed by a learned potential and then loosely by DFT, which in a few left the potential's cell as it was.", "In our tests the cohesive energies of 22 transition metals missed by 0.4 eV per atom on average, and a compound carries its elements' errors in proportion.", "The states at the Fermi level are averaged over about 0.1 eV.", "The formation energy is relative to fcc Ca, ferromagnetic fcc Ni and diamond Ge."], "caution": "Some of these results are doubtful; see the notes after them.", "values": {"formation_energy_eV_per_atom": -0.537, "energy_above_hull_meV_per_atom": 48, "cohesive_energy_eV_per_atom": 4.08, "band_gap_eV": 0.0, "states_at_fermi_level_per_eV_per_atom": 0.51, "unenhanced_sommerfeld_coefficient_mJ_per_K2_per_mol_of_atoms": 1.21, "density_g_per_cm3": 4.83, "volume_Å3_per_atom": 19.65, "magnetic_order": "none", "dimensions_of_bonding": 3, "is_polar": true, "nearest_neighbours_Å": {"Ni–Ge": 2.31, "Ca–Ni": 2.97}, "neighbours": {"Ca": "6 Ni (2 at 2.97 and 4 at 3.22 Å) and 6 Ge (2 at 3.07 and 4 at 3.17 Å)", "Ni": "3 Ge (1 at 2.31 and 2 at 2.34 Å) and 6 Ca (2 at 2.97 and 4 at 3.22 Å)", "Ge": "3 Ni (1 at 2.31 and 2 at 2.34 Å) and 6 Ca (2 at 3.07 and 4 at 3.17 Å)"}, "shortest_distances_of_other_pairs_Å": {"Ca–Ca": 3.93, "Ni–Ni": 3.93, "Ge–Ge": 3.93}, "lowest_mixture_of_other_formulas": [{"formula": "Ca3Ni4Ge4", "space_group": "I-43m", "share_of_atoms": 0.524, "formation_energy_eV_per_atom": -0.574, "structure_is_from": "Alexandria"}, {"formula": "Ca2Ni3Ge2", "space_group": "Pmma", "share_of_atoms": 0.333, "formation_energy_eV_per_atom": -0.512, "structure_is_from": "the Materials Project"}, {"formula": "Ca2Ge", "space_group": "Pnma", "share_of_atoms": 0.143, "formation_energy_eV_per_atom": -0.723, "structure_is_from": "the Materials Project"}], "energy_above_that_mixture_meV_per_atom": 37}, "structure": {"cell": {"a": 4.217, "c": 13.262}, "sites": [["Ca", "4a", 0, 0, 0], ["Ni", "4a", 0, 0, 0.4074], ["Ge", "4a", 0, 0, 0.5813]], "relaxed_in": "r²SCAN", "before_relaxation": {"source": "a calculated one from the Alexandria database", "space_group": "I4_1md", "cell": {"a": 4.239, "c": 13.448}, "sites": [["Ca", "4a", 0, 0, 0], ["Ni", "4a", 0, 0, 0.4084], ["Ge", "4a", 0, 0, 0.5819]]}}, "notes_on_the_results": {"notes": ["The crystal lies 48 meV per atom above another structure of this formula, one from Alexandria in space group P2_1/c. That structure has a formation energy of −0.585 eV per atom and 19.2 Å³ per atom, and is listed with 12 atoms in its primitive cell. On its own mesh of k-points, that structure's gap is zero in r²SCAN.", "Another structure of this formula, one from the Materials Project in space group P4/nmm, lies 26 meV per atom below the crystal.", "No lower state came from starting with parallel or opposed spins."]}, "run_times": {"relaxation_and_ground_state": ["The learned potential PET-OMat, first guess at the structure, which DFT may not use (6 atoms): 12 s on 4 vCPUs (AMD EPYC).", "r²SCAN single point, 7 runs (6 atoms): from 9 s (288 k-points, light settings) to 22 s (288 k-points, spin-polarised, light settings) on 4 vCPUs (Intel Xeon), summing to 1.9 min.", "r²SCAN single point, 2 runs (spin-polarised, light settings): 14 s (12 atoms, 144 k-points) and 30 s (24 atoms, 72 k-points) on 16 vCPUs (Intel Xeon).", "r²SCAN relaxation (6 atoms, 400 k-points, 5 steps): 23 s on 4 vCPUs (Intel Xeon).", "r²SCAN single point with band energies (6 atoms, 400 k-points, bands at 172 k-points): 37 s on 4 vCPUs (Intel Xeon).", "Together these used 24 vCPU-minutes."]}}